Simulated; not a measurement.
{"formula": "CaSc2Ga6", "space_group": "P6/mmm", "property": "electric field gradients and quadrupole couplings", "method": {"name": "r²SCAN", "program": "dft", "known_error": "In our tests on 74 crystals, 83 quadrupole couplings of various elements lay typically 10% from the measured ones, and within 25% four times in five, though small ones can be far off."}, "notes": ["The gradients are for atoms at rest. Vzz is the tensor's principal value of largest size. A coupling is the size of eQVzz/h, for the isotope's tabulated quadrupole moment Q (Stone, IAEA, INDC(NDS)-0833, 2021)."], "caution": "Some of these results are doubtful; see the notes after them.", "structure": {"cell": {"a": 7.426, "c": 3.522}, "sites": [["Ca", "1a", 0, 0, 0], ["Sc", "2c", "1/3", "2/3", 0], ["Ga", "6k", 0.3371, 0, 0.5]], "relaxed_in": "r²SCAN", "starting_structure": "a calculated one from the Alexandria database"}, "values": {"sites": {"Ca": {"Vzz_1e21_V_per_m2": 0.03}, "Sc": {"Vzz_1e21_V_per_m2": -0.76, "asymmetry": 0.0, "isotope": "45Sc", "quadrupole_coupling_size_MHz": 4.04, "highest_NQR_line_MHz": 0.866}, "Ga": {"Vzz_1e21_V_per_m2": 4.71, "asymmetry": 0.41, "Vzz_axis": "along c", "isotope": "69Ga", "quadrupole_coupling_size_MHz": 19.5, "highest_NQR_line_MHz": 10.0}}}, "ground_state": {"method": "r²SCAN", "program": "dft", "energy_above_hull_meV_per_atom": 59, "magnetic_order": "none"}, "notes_on_the_results": {"notes": ["By Löwdin's projections, Ga's p orbital along the axis of Vzz holds 0.79 electrons, and the two across it 0.80 each on average. These counts move charge from anions to cations, so they compare only between sites with like neighbours, and to about 0.03 electron. In our tests an imbalance of under 0.2 electron followed the gradient poorly.", "At Ca and Sc, a coarser mesh of k-points may change the gradient by up to a quarter, or by 0.04 × 10²¹ V/m² where it is small.", "At Ca the asymmetry comes out as 0.00, and 43Ca's coupling and highest NQR line as 0.033 and 0.007 MHz. Only Vzz is given as a value, and it shows only that the gradient is near zero, since in a metal so small a one may be mostly the k-mesh's noise."]}, "run_times": {"this_property": ["r²SCAN single point with electric field gradients (9 atoms, 2,783 k-points): 12 s on 16 vCPUs (AMD EPYC).", "r²SCAN single point with electric field gradients (9 atoms, 1,458 k-points): 28 s on 4 vCPUs (AMD EPYC).", "r²SCAN single point (9 atoms, 686 k-points): 18 s on 4 vCPUs (AMD EPYC).", "Together these used 6.3 vCPU-minutes."]}}